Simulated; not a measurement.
{"material": "amorphous Al₆₀Si₄₀ oxide", "family": "amorphous high-κ oxides", "design": {"base": "Al", "second": "Si", "second_percent": 40, "third": null, "third_percent": 0, "fourth": null, "fourth_percent": 0, "nitrogen": 0}, "nominal_atomic_percent": {"Al": 22.22, "O": 62.96, "Si": 14.81}, "method": "One cell of this glass, which learned potentials quenched from the melt and DFT then relaxed. One cell's values scatter about the glass's. Springs kept the hot anions from pairing. So fast a quench leaves more disorder than a real glass has, and the composition may really crystallise or unmix. VASP then calculated the cells in r²SCAN+rVV10 at one k-point, without spin. A cell counts as relaxed if no force is over 0.15 eV/Å. A learned potential proposes how the ions follow a strain or a field, and directions in which it slides are pinned. That can leave one cell's modulus a fifth too high. The moduli are Voigt's averages, an upper bound. Neighbours are counted within 1.32 times the cation's usual distance to its three nearest anions, and their means are over the cations. The mean bond length averages each kind of bond's median. The formation energy is from the elements' crystals and molecules, whose runs had their own cutoff and k-meshes, with no correction. The electrons' responses are plain r²SCAN's. The spectrum is of independent electrons on a finer mesh, with the empty bands raised by HSE06's shift. Tauc's line is fitted where α is 30,000 to 200,000 per cm, and no gap is given where it ends well below the cells' lowest transitions. The index is at 633 nm, from ε∞ in a finite field, with that spectrum's dispersion.", "check_against_measurements": {"summary": "Against measurements on dense films and bulk glasses of oxides and oxynitrides, this method's mean error, and its root-mean-square error in a change, were: density 1% low and 5% (45 cases); Young's modulus 18% low and 21% (29 cases); index 1% high and 3% (34 cases); dielectric constant κ 3% low and 37% (76 cases); Tauc gap 13% low and 23% (31 cases, and 1 with no value). Over amorphous materials of all sorts, they were 1% high and 2% for 50 bond lengths, and 1% high and 13% for 53 coordination numbers. No formation energy or thermal conductivity was compared.", "properties": {"density": {"bar": "met", "least_change_taken_as_resolved": "12%"}, "Young's modulus": {"bar": "missed, with an error in a change of 21% (23% among films), against a bar of 11% and 64% for predicting no change", "least_change_taken_as_resolved": "26%"}, "refractive index": {"bar": "missed, with an error in a change of 4.1% among films, against a bar of 3.5% and 19% for predicting no change", "least_change_taken_as_resolved": "7%"}, "dielectric constant κ": {"bar": "missed, with an error in a change of 37% (45% among films), against a bar of 15% and 90% for predicting no change", "least_change_taken_as_resolved": "57%"}, "Tauc gap": {"bar": "missed, with an error in a change of 23%, against a bar of 9% and 39% for predicting no change", "least_change_taken_as_resolved": "26%"}, "mean bond length": {"bar": "missed, with an error in a change of 2.7% among films, against a bar of 2% and 22% for predicting no change", "least_change_taken_as_resolved": "4%"}, "mean coordination number": {"bar": "missed, with an error in a change of 13% (15% among films), against a bar of 10% and 69% for predicting no change", "least_change_taken_as_resolved": "17%"}}}, "atoms_in_the_cell": {"Al": 22, "O": 61, "Si": 14}, "density_g_per_cm3": 2.929, "youngs_modulus_gpa": 130.331, "mean_coordination": 4.389, "mean_bond_length_angstrom": 1.746, "formation_energy_ev_per_atom": -3.087, "bulk_modulus_gpa": 90.078, "shear_modulus_gpa": 51.766, "failures": [], "structure_from_the_learned_potential": {"cubic_cell_side_angstrom": 10.372, "positions_angstrom": {"Al": [[5.849, 8.902, 3.085], [1.31, 7.496, 2.534], [7.551, 4.559, 2.275], [7.962, 5.602, 4.654], [1.272, 8.224, 5.23], [0.228, 8.555, 8.327], [9.002, 7.687, 2.919], [0.271, 3.39, 9.387], [3.239, 1.847, 9.897], [0.441, 4.591, 4.29], [8.308, 2.748, 4.181], [9.371, 4.349, 6.996], [1.448, 6.13, 7.846], [8.871, 1.337, 6.5], [4.112, 9.657, 5.956], [4.019, 7.289, 7.463], [7.402, 9.352, 0.983], [5.66, 1.126, 4.47], [5.369, 1.23, 1.13], [4.849, 9.4, 9.433], [1.265, 0.582, 6.697], [3.2, 2.32, 2.678]], "O": [[4.178, 7.821, 5.709], [8.562, 5.457, 0.106], [7.554, 8.579, 2.768], [8.667, 3.007, 6.056], [4.439, 7.979, 0.023], [10.156, 1.43, 7.752], [0.915, 4.42, 0.297], [1.819, 4.375, 5.227], [0.013, 8.027, 3.966], [4.105, 2.356, 8.445], [4.844, 7.504, 3.063], [9.563, 5.277, 5.397], [6.636, 9.682, 9.464], [0.709, 10.175, 0.189], [7.795, 8.169, 7.563], [10.348, 0.784, 5.365], [0.787, 7.57, 6.874], [4.279, 9.105, 7.753], [8.006, 7.911, 0.178], [6.041, 4.734, 1.533], [2.227, 9.663, 5.719], [9.638, 1.936, 10.242], [2.34, 7.298, 4.094], [1.501, 2.021, 9.387], [8.906, 3.631, 8.678], [7.267, 4.137, 4.029], [7.984, 5.59, 7.75], [2.22, 1.819, 4.039], [4.083, 5.282, 10.204], [7.389, 1.339, 4.523], [10.097, 7.424, 1.495], [5.275, 9.769, 4.488], [2.639, 7.016, 8.908], [1.994, 9.056, 2.126], [0.765, 5.498, 2.811], [9.302, 9.698, 8.875], [8.432, 2.972, 2.101], [7.038, 6.681, 5.574], [4.253, 3.57, 6.122], [4.881, 1.759, 2.944], [2.992, 5.835, 6.898], [5.586, 6.662, 7.856], [5.845, 9.941, 1.662], [2.353, 6.475, 1.229], [0.569, 4.613, 7.891], [4.425, 2.835, 0.568], [8.53, 0.226, 1.351], [8.361, 6.036, 2.99], [7.613, 0.372, 7.171], [4.163, 5.479, 4.54], [10.165, 2.935, 3.955], [4.653, 1.075, 6.047], [1.249, 9.975, 8.204], [0.334, 0.627, 2.725], [6.342, 4.261, 9.401], [10.32, 7.086, 9.254], [4.271, 0.444, 10.217], [2.493, 1.303, 1.387], [2.741, 3.948, 2.283], [2.265, 1.932, 6.699], [6.847, 1.916, 0.435]], "Si": [[3.281, 4.753, 5.679], [6.995, 6.834, 7.161], [3.804, 2.225, 6.907], [9.279, 6.981, 0.141], [8.366, 1.749, 0.941], [7.84, 4.721, 9.19], [7.758, 9.622, 8.29], [5.243, 4.228, 0.256], [3.445, 6.755, 10.338], [0.274, 0.75, 9.266], [1.411, 0.071, 1.606], [0.662, 1.513, 4.019], [3.963, 7.043, 4.278], [1.709, 4.91, 1.584]]}}, "structure_relaxed_by_dft": {"cubic_cell_side_angstrom": 10.362, "positions_angstrom": {"Al": [[5.832, 8.892, 3.072], [1.3, 7.487, 2.54], [7.557, 4.56, 2.262], [7.944, 5.594, 4.653], [1.267, 8.218, 5.229], [0.247, 8.543, 8.335], [8.988, 7.689, 2.928], [0.274, 3.384, 9.376], [3.236, 1.845, 9.895], [0.436, 4.597, 4.292], [8.298, 2.739, 4.175], [9.359, 4.342, 6.993], [1.447, 6.115, 7.834], [8.874, 1.335, 6.493], [4.104, 9.643, 5.948], [4.016, 7.282, 7.456], [7.392, 9.332, 0.978], [5.653, 1.121, 4.468], [5.363, 1.227, 1.124], [4.848, 9.391, 9.42], [1.269, 0.586, 6.693], [3.208, 2.332, 2.667]], "O": [[4.175, 7.81, 5.702], [8.544, 5.438, 0.127], [7.536, 8.572, 2.764], [8.659, 3.002, 6.05], [4.437, 7.974, 0.021], [10.159, 1.428, 7.74], [0.892, 4.43, 0.297], [1.818, 4.373, 5.217], [0.007, 8.026, 3.971], [4.11, 2.367, 8.45], [4.824, 7.5, 3.041], [9.545, 5.276, 5.398], [6.635, 9.668, 9.454], [0.72, 10.158, 0.189], [7.799, 8.165, 7.548], [10.343, 0.79, 5.357], [0.792, 7.562, 6.872], [4.277, 9.097, 7.743], [7.984, 7.888, 0.174], [6.035, 4.736, 1.538], [2.225, 9.658, 5.708], [9.636, 1.927, 10.227], [2.329, 7.286, 4.093], [1.508, 2.022, 9.384], [8.896, 3.624, 8.675], [7.263, 4.13, 4.015], [7.978, 5.587, 7.752], [2.227, 1.823, 4.027], [4.061, 5.275, 10.195], [7.384, 1.325, 4.507], [10.081, 7.427, 1.501], [5.259, 9.759, 4.477], [2.629, 7.012, 8.899], [1.995, 9.047, 2.143], [0.759, 5.505, 2.814], [9.305, 9.687, 8.874], [8.43, 2.967, 2.091], [7.015, 6.672, 5.569], [4.263, 3.567, 6.119], [4.882, 1.757, 2.942], [2.998, 5.826, 6.896], [5.583, 6.665, 7.866], [5.836, 9.929, 1.65], [2.339, 6.48, 1.228], [0.572, 4.597, 7.882], [4.42, 2.832, 0.582], [8.528, 0.21, 1.339], [8.355, 6.035, 2.991], [7.613, 0.382, 7.169], [4.165, 5.469, 4.53], [10.154, 2.944, 3.947], [4.657, 1.067, 6.047], [1.26, 9.966, 8.198], [0.332, 0.642, 2.714], [6.324, 4.258, 9.394], [10.304, 7.072, 9.251], [4.27, 0.445, 10.199], [2.501, 1.302, 1.385], [2.737, 3.955, 2.272], [2.274, 1.934, 6.691], [6.843, 1.91, 0.429]], "Si": [[3.284, 4.745, 5.671], [6.99, 6.83, 7.16], [3.816, 2.222, 6.909], [9.265, 6.965, 0.149], [8.364, 1.739, 0.937], [7.826, 4.709, 9.187], [7.762, 9.615, 8.282], [5.229, 4.23, 0.264], [3.434, 6.754, 10.331], [0.277, 0.746, 9.26], [1.417, 0.071, 1.61], [0.667, 1.524, 4.011], [3.955, 7.033, 4.266], [1.696, 4.915, 1.582]]}}, "run_times": ["melt and quench on the learned potential PET-MAD-S 1.6 (with VASP's single points, to correct its pressure), 4 runs (100 atoms): 6,080 to 8,054 s each on 4 vCPUs (AMD EPYC).", "r²SCAN+rVV10 relaxation in VASP, 6 runs (97 to 100 atoms): 155 to 364 s each on 16 vCPUs (AMD EPYC, Intel Xeon).", "r²SCAN response to a field in VASP, 4 runs (97 to 100 atoms): 439 to 1,642 s each on 16 vCPUs (AMD EPYC, Intel Xeon).", "r²SCAN+rVV10 force constants in VASP, 4 runs (97 to 100 atoms): 349 to 733 s each on 16 vCPUs (AMD EPYC).", "r²SCAN+rVV10 elastic constants in VASP, 6 runs (97 to 100 atoms): 532 to 925 s each on 16 vCPUs (AMD EPYC, Intel Xeon).", "HSE06 levels in VASP, 4 runs (97 to 100 atoms): 79 to 118 s each on 16 vCPUs (AMD EPYC, Intel Xeon).", "r²SCAN optical spectrum in VASP, 4 runs (97 to 100 atoms): 299 to 485 s each on 16 vCPUs (AMD EPYC).", "melt and quench on the learned potential PET-MAD-S 1.6, 2 runs (97 atoms): 4,345 to 4,425 s each on 4 vCPUs (Intel Xeon)."]}